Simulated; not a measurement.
{"material": "amorphous As₁₅Sn₉Se₆₉Te₇", "family": "selector and phase-change alloys", "design": {"base": "Se", "second": "Sn", "second_percent": 9, "third": "Te", "third_percent": 7, "fourth": "As", "fourth_percent": 15}, "nominal_atomic_percent": {"As": 15.0, "Se": 69.0, "Sn": 9.0, "Te": 7.0}, "method": "One cell of this glass, which learned potentials quenched from the melt and DFT then relaxed. One cell's values scatter about the glass's. The melts were cooled under a load, which was chosen to bring six trial glasses near their measured densities. So fast a quench leaves more disorder than a real glass has, and the composition may really crystallise or unmix. VASP then calculated the cells in r²SCAN+rVV10 at one k-point, without spin. A cell counts as relaxed if no force is over 0.15 eV/Å. A learned potential proposes how the ions follow a strain or a field, and directions in which it slides are pinned. That can leave one cell's modulus a fifth too high. The moduli are Voigt's averages, an upper bound. Neighbours are counted within 0.4 Å of the sum of their covalent radii but not across four-membered rings, and their means are over the atoms. The mean bond length averages each kind of bond's median. The formation energy is from the elements' crystals and molecules, whose runs had their own cutoff and k-meshes, with no correction. The electrons' responses are plain r²SCAN's. The spectrum is of independent electrons on a finer mesh, with the empty bands raised by HSE06's shift. Tauc's line is fitted where α is 100,000 to 400,000 per cm. The index is at 1550 nm, from that spectrum alone. The index leaves out the defects' absorption, below the Tauc gap or under 0.25 eV in r²SCAN. A nearly gapless cell's index can be a fifth from the others'.", "check_against_measurements": {"summary": "Against measurements on chalcogenide films and glasses, this method's mean error, and its root-mean-square error in a change, were: density 3% low and 4% (32 cases, and 1 with no value); Young's modulus 14% low and 20% (32 cases); index 7% high and 11% (18 cases); dielectric constant κ 4% high and 24% (8 cases, and 2 with no value); Tauc gap 22% low and 29% (27 cases). Over amorphous materials of all sorts, they were 1% high and 2% for 50 bond lengths, and 1% high and 13% for 53 coordination numbers. Between like materials the Tauc gap did no better than predicting no change. There were too few cases to judge dielectric constant κ. No formation energy or thermal conductivity was compared.", "properties": {"density": {"bar": "met", "least_change_taken_as_resolved": "10%"}, "Young's modulus": {"bar": "missed, with an error in a change of 20%, against a bar of 13% and 44% for predicting no change", "least_change_taken_as_resolved": "22%"}, "refractive index": {"bar": "missed, with an error in a change of 11%, against a bar of 3.5% and 22% for predicting no change", "least_change_taken_as_resolved": "13%"}, "mean bond length": {"bar": "missed, with an error in a change of 2.7% among films, against a bar of 2% and 22% for predicting no change", "least_change_taken_as_resolved": "4%"}, "mean coordination number": {"bar": "missed, with an error in a change of 13% (15% among films), against a bar of 10% and 69% for predicting no change", "least_change_taken_as_resolved": "17%"}}, "failed": {"Tauc gap, between like materials": "an error in a change of 29%, against a bar of 9% and 24% for predicting no change"}}, "atoms_in_the_cell": {"As": 14, "Se": 67, "Sn": 9, "Te": 7}, "density_g_per_cm3": 4.738, "youngs_modulus_gpa": 19.037, "mean_coordination": 2.371, "mean_bond_length_angstrom": 2.492, "formation_energy_ev_per_atom": -0.059, "bulk_modulus_gpa": 15.372, "shear_modulus_gpa": 7.358, "failures": [], "structure_from_the_learned_potential": {"cubic_cell_side_angstrom": 14.415, "positions_angstrom": {"As": [[8.818, 7.138, 10.692], [11.345, 8.955, 12.94], [3.191, 12.123, 7.498], [13.662, 11.739, 13.526], [9.894, 2.706, 2.482], [4.996, 8.658, 3.895], [4.389, 2.251, 6.418], [6.109, 13.131, 3.344], [14.408, 11.154, 6.688], [8.272, 9.348, 0.204], [1.272, 4.521, 11.579], [8.2, 0.629, 8.904], [6.393, 10.16, 6.886], [3.109, 2.87, 13.683]], "Se": [[4.332, 9.157, 13.859], [1.71, 2.419, 3.854], [10.303, 0.104, 7.883], [5.254, 5.42, 13.186], [2.976, 9.705, 4.797], [11.841, 1.201, 2.547], [12.413, 12.99, 10.374], [1.034, 6.651, 12.698], [10.09, 9.158, 5.013], [14.027, 9.627, 8.521], [8.317, 3.091, 13.591], [11.787, 6.608, 12.751], [7.234, 4.592, 2.965], [6.624, 1.056, 3.702], [10.883, 4.528, 1.27], [10.252, 6.057, 4.924], [6.458, 10.852, 0.79], [3.472, 1.8, 11.521], [9.485, 6.181, 12.82], [14.356, 2.904, 0.272], [13.536, 4.921, 6.943], [5.702, 2.253, 11.085], [3.451, 8.825, 9.043], [6.89, 14.021, 7.08], [10.262, 5.934, 9.194], [0.411, 13.089, 3.798], [13.427, 7.087, 6.023], [3.398, 3.77, 4.747], [7.34, 4.313, 6.862], [11.218, 8.335, 1.754], [1.726, 10.131, 1.337], [5.986, 8.474, 12.228], [4.381, 13.497, 9.052], [4.133, 13.324, 1.985], [6.655, 10.381, 10.973], [8.028, 0.853, 14.293], [10.142, 2.303, 11.294], [4.721, 2.052, 0.846], [6.766, 10.129, 4.491], [13.713, 2.589, 9.238], [14.296, 13.238, 11.751], [1.501, 1.191, 14.268], [5.189, 4.086, 7.778], [3.116, 5.978, 2.106], [8.233, 0.302, 5.234], [12.568, 2.331, 13.27], [9.86, 10.245, 1.796], [7.711, 12.727, 1.521], [6.943, 7.825, 7.055], [2.241, 5.098, 9.413], [7.382, 7.559, 1.513], [13.376, 4.351, 10.797], [13.235, 1.167, 5.96], [8.469, 11.152, 7.603], [10.018, 9.203, 10.831], [3.707, 13.4, 5.545], [2.402, 1.856, 7.657], [12.227, 12.057, 6.308], [13.649, 5.225, 2.794], [0.915, 13.06, 7.928], [0.769, 7.983, 7.347], [13.514, 9.658, 12.236], [4.997, 7.178, 5.87], [1.597, 11.639, 13.965], [2.424, 10.244, 10.624], [4.628, 13.16, 13.051], [8.057, 13.255, 10.532]], "Sn": [[6.385, 3.992, 0.652], [11.716, 1.022, 9.869], [3.241, 6.781, 14.088], [6.632, 0.133, 12.263], [2.537, 11.778, 3.308], [1.31, 0.376, 5.7], [13.63, 3.46, 4.8], [4.478, 11.748, 10.936], [9.427, 6.308, 2.445]], "Te": [[8.828, 3.831, 9.063], [10.09, 9.166, 7.551], [11.732, 0.283, 0.213], [4.112, 6.637, 10.198], [10.51, 3.495, 4.979], [12.251, 10.432, 4.332], [1.077, 6.804, 3.496]]}}, "structure_relaxed_by_dft": {"cubic_cell_side_angstrom": 14.275, "positions_angstrom": {"As": [[8.932, 7.225, 10.493], [11.462, 8.941, 12.684], [3.12, 12.046, 7.522], [13.689, 11.787, 13.504], [9.295, 2.829, 2.412], [5.09, 8.558, 3.754], [4.313, 2.052, 6.286], [6.17, 13.037, 3.4], [14.249, 11.047, 6.795], [8.437, 9.269, 0.117], [1.198, 4.627, 11.556], [8.085, 0.695, 8.821], [6.421, 10.066, 6.791], [2.801, 2.595, 13.713]], "Se": [[4.382, 9.101, 13.834], [1.543, 2.338, 3.727], [10.258, 0.266, 7.882], [4.712, 5.266, 13.066], [3.128, 9.415, 4.934], [10.993, 0.957, 2.727], [12.288, 12.941, 10.505], [0.946, 6.861, 12.478], [9.994, 9.359, 4.719], [13.87, 9.481, 8.6], [7.907, 3.501, 13.347], [11.999, 6.597, 12.56], [6.717, 4.659, 2.944], [6.768, 1.134, 3.705], [10.766, 4.355, 1.195], [9.858, 6.026, 4.858], [6.634, 10.74, 0.841], [3.105, 1.689, 11.43], [9.68, 6.204, 12.558], [13.882, 2.327, 0.594], [13.161, 4.813, 6.93], [5.279, 2.3, 10.914], [3.529, 8.784, 8.854], [6.924, 13.868, 6.963], [10.198, 5.909, 8.86], [0.404, 12.773, 3.726], [13.026, 7.002, 6.061], [3.699, 3.167, 4.113], [7.098, 4.289, 6.512], [11.599, 8.469, 1.615], [1.61, 9.884, 1.409], [6.017, 8.319, 12.204], [4.477, 13.375, 8.963], [4.199, 12.835, 2.0], [6.789, 10.264, 11.07], [8.142, 1.243, 13.947], [9.879, 2.598, 11.075], [4.7, 1.727, 0.61], [6.792, 10.092, 4.362], [13.738, 2.424, 9.427], [14.257, 13.352, 11.738], [1.367, 0.808, 0.187], [5.085, 3.976, 7.581], [3.0, 5.962, 2.2], [8.367, 0.14, 5.127], [12.118, 1.689, 13.464], [10.043, 10.274, 1.647], [7.76, 12.709, 1.54], [7.15, 7.752, 6.865], [2.219, 5.079, 9.36], [7.672, 7.388, 1.5], [13.201, 4.402, 10.687], [12.928, 1.101, 5.687], [8.505, 11.026, 7.541], [10.295, 9.178, 10.511], [3.615, 13.244, 5.496], [2.2, 1.992, 7.342], [12.11, 12.012, 6.321], [13.41, 5.23, 2.775], [0.877, 13.026, 7.937], [0.609, 7.848, 7.304], [13.579, 9.834, 12.058], [5.359, 6.886, 5.591], [1.751, 11.544, 14.017], [2.521, 10.201, 10.466], [4.614, 13.047, 12.953], [7.936, 13.244, 10.517]], "Sn": [[5.957, 3.98, 0.678], [11.588, 1.094, 9.936], [3.017, 6.905, 14.068], [6.457, 0.356, 12.182], [2.562, 11.446, 3.414], [1.149, 0.31, 5.557], [13.431, 3.467, 4.743], [4.616, 11.618, 10.86], [9.944, 6.522, 2.297]], "Te": [[8.714, 3.866, 9.03], [10.095, 9.033, 7.233], [11.166, 13.994, 0.551], [4.118, 6.604, 10.044], [10.182, 3.487, 4.876], [12.275, 10.52, 4.224], [1.023, 6.733, 3.639]]}}, "run_times": ["melt and quench on a learned NEP in LAMMPS, and an anneal on PET-MAD-S 1.6, 6 runs (97 to 103 atoms): 721 to 1,012 s each on 4 vCPUs (Intel Xeon).", "r²SCAN+rVV10 relaxation in VASP, 6 runs (97 to 103 atoms): 439 to 2,125 s each on 16 vCPUs (AMD EPYC, Intel Xeon).", "a step, with no result, 4 runs: 68 to 127 s each on 16 vCPUs (AMD EPYC, Intel Xeon).", "r²SCAN+rVV10 elastic constants in VASP, 6 runs (97 to 103 atoms): 831 to 3,251 s each on 16 vCPUs (AMD EPYC, Intel Xeon).", "HSE06 levels in VASP, 4 runs (97 to 103 atoms): 209 to 291 s each on 16 vCPUs (AMD EPYC, Intel Xeon).", "r²SCAN optical spectrum in VASP, 4 runs (97 to 103 atoms): 381 to 882 s each on 16 vCPUs (AMD EPYC)."]}